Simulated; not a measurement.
{"formula": "Al2(HPO3)3", "space_group": "P6_3/m", "property": "Bader charges", "method": {"name": "r²SCAN, with Bader's analysis of the density", "program": "our DFT code", "known_error": "In our tests on over 100 crystals, our DFT code's and VASP's mean charges of an element differed by 0.01 e in the median, and by about 0.3 e at most, in perchlorates, where our DFT code's match a calculation with all the electrons."}, "notes": ["A Bader charge is not an oxidation state: in a salt it's usually smaller, and in an alloy it also counts how the atoms share the space.", "Our own script averages the atoms' charges, and gives any maximum of the density on a bond between two like atoms of a non-metal or metalloid to those atoms.", "The remaining notes are on the crystal's structure and ground state.", "The gap in r²SCAN is typically 20 to 30% too narrow, by our tests."], "structure": {"cell": {"a": 7.878, "c": 7.105}, "sites": [["Al", "4f", "1/3", "2/3", 0.0555], ["H", "6h", 0.0152, 0.1764, 0.25], ["P", "6h", 0.3612, 0.0495, 0.25], ["O", "6h", 0.1367, 0.5175, 0.25], ["O", "12i", 0.1654, 0.7217, 0.571]], "relaxed_in": "r²SCAN", "starting_structure": "a measured one from the Crystallography Open Database"}, "values": {"mean_charges_e": {"Al": 2.62, "H": -0.59, "P": 3.72, "O": -1.63}, "mean_basin_volumes_Å3": {"Al": 3.2, "H": 10.7, "P": 3.5, "O": 15.4}}, "ground_state": {"method": "r²SCAN", "program": "our DFT code", "energy_above_hull_meV_per_atom": 0, "magnetic_order": "none"}, "run_times": {"this_property": ["Our DFT code, r²SCAN single point with Bader charges (34 atoms, 150 k-points): 16 s on 16 vCPUs (AMD EPYC)."]}}